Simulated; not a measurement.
{"formula": "Fe2AlSi", "space_group": "P4/mmm", "property": "magnetic ground state among collinear orders", "method": {"name": "r²SCAN", "program": "dft", "known_error": "On metals of V to Ni other than oxides and halides in our tests, it told rightly whether a magnet has a net moment or is an antiferromagnet in 82 of 96, made strong magnets' net moments 14% too large on average, and gave moments to 13 of 22 that have no magnetic order. Its competing phases and elements may have used one too. Put on one zero, their energies agreed within 0.13 meV per atom in nine of ten, but about one magnetic run in fifty ended in another state."}, "notes": ["The moments are spins alone, and a site's is that within a sphere whose radius is about 0.4 of its atom's shortest bond.", "Moments that are too large can reverse the polarisation's sign, as they do in iron.", "r²SCAN puts the magnetic metals Cr, Fe and Co too low in energy beside many of their compounds, so one that has been made can seem unstable, most of all where that element is among its competing phases.", "In our tests r²SCAN made most magnetic metals' net moments too large, a few by over half. A weak moment can be several times too large, and even a large one may not be real."], "caution": "Some of these results are doubtful; see the notes after them.", "values": {"magnetic_order": "ferromagnetic", "kind_of_order_is_decided_in_this_method": false, "net_moment_μB_per_formula_unit": 0.39, "magnetisation_T": 0.11, "site_moments_μB": {"Fe": 0.22}, "spin_polarisation_at_fermi_level_percent": -63, "list_of_orders": [{"order": "parallel spins", "energy_meV_per_magnetic_atom": 0}, {"order": "spins opposed in all of the Fe–Fe pairs at 2.97 Å", "energy_meV_per_magnetic_atom": 1.9}, {"order": "no moments", "energy_meV_per_magnetic_atom": 4.4}]}, "structure": {"cell": {"a": 2.779, "c": 5.578}, "sites": [["Fe", "2g", 0, 0, 0.2659], ["Al", "1c", 0.5, 0.5, 0], ["Si", "1d", 0.5, 0.5, 0.5]], "relaxed_in": "r²SCAN", "starting_structure": "a calculated one from the Alexandria database"}, "ground_state": {"method": "r²SCAN", "program": "dft", "energy_above_hull_meV_per_atom": 28}, "notes_on_the_results": {"notes": ["By their coarse meshes of k-points, the list's energies can be several meV off.", "The polarisation is averaged over about 0.1 eV, and is negative since it favours the minority spin.", "The magnetic order is undecided, since the lowest states are too close to rank with confidence. One of them has opposed spins and no net moment, and the values are for another. DFT often gives a metal weak moments that the real one lacks, so this one's may not be real.", "This is the lowest state found from 18 collinear starts. The list's distances and energies, per Fe, are from rougher runs with fewer k-points, on the structure relaxed from parallel spins. With the two compared states relaxed and with the full k-points, the best other state lies 3.5 meV per Fe higher. An order that turns over less often, as with two layers up and two down, lies closer to parallel spins, at +2.3 meV per Fe with the full k-points, but isn't counted as the best other state."]}}